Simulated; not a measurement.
{"formula": "Cu6Zn2Ge", "space_group": "P-1", "property": "electric field gradients and quadrupole couplings", "method": {"name": "r²SCAN", "program": "dft", "known_error": "In our tests on 74 crystals, 83 quadrupole couplings of various elements lay typically 10% from the measured ones, and within 25% four times in five, though small ones can be far off."}, "notes": ["The gradients are for atoms at rest. Vzz is the tensor's principal value of largest size. A coupling is the size of eQVzz/h, for the isotope's tabulated quadrupole moment Q (Stone, IAEA, INDC(NDS)-0833, 2021). A site's number counts its element's sites in the structure's order."], "caution": "Some of these results are doubtful; see the notes after them.", "values": {"sites": {"Cu1": {"Vzz_1e21_V_per_m2": 1.72, "asymmetry": 0.56, "Vzz_axis": "along its bonds to Ge and Zn", "isotope": "63Cu", "quadrupole_coupling_size_MHz": 9.13, "highest_NQR_line_MHz": 4.8}, "Cu2": {"Vzz_1e21_V_per_m2": -1.1, "asymmetry": 0.34, "Vzz_axis": "at 81° to its shortest bond (to Cu)", "isotope": "63Cu", "quadrupole_coupling_size_MHz": 5.85, "highest_NQR_line_MHz": 2.98}, "Cu3": {"Vzz_1e21_V_per_m2": -0.97, "asymmetry": 0.41, "Vzz_axis": "at 85° to its shortest bond (to Zn)", "isotope": "63Cu", "quadrupole_coupling_size_MHz": 5.15, "highest_NQR_line_MHz": 2.64}, "Zn": {"Vzz_1e21_V_per_m2": 1.43, "asymmetry": 0.93, "isotope": "67Zn", "quadrupole_coupling_size_MHz": 4.21, "highest_NQR_line_MHz": 1.12}, "Ge": {"Vzz_1e21_V_per_m2": 2.67, "asymmetry": 0.14, "isotope": "73Ge", "quadrupole_coupling_size_MHz": 12.7, "highest_NQR_line_MHz": 2.11}}}, "structure": {"cell": {"a": 4.458, "b": 4.494, "c": 6.864, "alpha": 72.36, "beta": 70.96, "gamma": 59.96}, "sites": [["Cu", "2i", 0.1004, 0.785, 0.6652], ["Cu", "2i", 0.3319, 0.3334, 0.9992], ["Cu", "2i", 0.4388, 0.1127, 0.6657], ["Zn", "2i", 0.2382, 0.5434, 0.3407], ["Ge", "1a", 0, 0, 0]], "relaxed_in": "r²SCAN", "starting_structure": "a calculated one from the Alexandria database"}, "ground_state": {"method": "r²SCAN", "program": "dft", "energy_above_hull_meV_per_atom": 44, "magnetic_order": "none"}, "notes_on_the_results": {"notes": ["At Cu2, a coarser mesh of k-points changes the gradient by 6%.", "By Löwdin's projections, Cu1's d orbitals hold 9.80 electrons, and dxy + dx²−y² − (dxz + dyz)/2 − dz² is +0.02, with z along the axis of Vzz; Cu2's d orbitals hold 9.77 electrons, and dxy + dx²−y² − (dxz + dyz)/2 − dz² is −0.03, with z along the axis of Vzz; Cu3's d orbitals hold 9.80 electrons, and dxy + dx²−y² − (dxz + dyz)/2 − dz² is −0.01, with z along the axis of Vzz. These counts move charge from anions to cations, so they compare only between sites with like neighbours, and to about 0.03 electron. A positive imbalance makes Vzz more positive, but uneven p orbitals, which aren't counted, often outweigh it.", "At Zn and Ge, a coarser mesh of k-points may change the gradient by up to a quarter, or by 0.04 × 10²¹ V/m² where it is small.", "Where the asymmetry is near 1, Vzz's sign and axis say little."]}, "run_times": {"this_property": ["r²SCAN single point with electric field gradients, 2 runs (9 atoms): 43 s (1,680 k-points) and 2.5 min (3,600 k-points) on 16 vCPUs.", "r²SCAN single point (9 atoms, 847 k-points): 35 s on 16 vCPUs (AMD EPYC).", "Together these used 61 vCPU-minutes."]}}